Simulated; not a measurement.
{"formula": "Ba3LaB24", "space_group": "P4/mmm", "property": "surface energy and work function", "of": {"face": "(0 0 1)", "terminations": ["half a plane of Ba, with B at 0.85 Å, 4 B at 2.11 Å, B at 3.37 Å, Ba at 4.24 Å, B at 5.12 Å, 4 B at 6.38 Å, B at 7.63 Å and Ba at 8.49 Å beneath it as cut", "half a plane of Ba, with B at 0.90 Å, 4 B at 2.16 Å, B at 3.40 Å and La at 4.23 Å beneath it as cut"]}, "method": {"name": "r²SCAN on a slab", "program": "dft", "known_error": "In our r²SCAN tests, work functions were 0.2 eV too low on average and up to 0.7 (37 faces of 16 crystals), and five elements' mean surface energies within 21% of measurement; compounds' are untested."}, "notes": ["The surface stress is rough: in our test on one face of a metal, it went from 0.8 to 1.9 N/m with the mesh and the thickness.", "The cut leaves half of one plane on each side, and a face that ends in a whole plane can have very different values.", "The cut breaks 67.0 Ba–B (3.11 to 3.14 Å) and 5.6 B–B (1.75 Å) bonds per nm², for the two new faces together.", "The slab's two sides differ, so its energy and stress are their means, and any pair of numbers is in the order of the terminations.", "The slab is bare and stoichiometric. A learned potential (PET-OMat) chose its cut and starting positions, from which r²SCAN relaxed it, with its middle held. A reconstruction may have been missed, and no other thickness was tried."], "values": {"mean_surface_energy_J_per_m2": 2.48, "work_function_eV": [2.41, 2.58], "mean_tensile_surface_stress_averaged_over_directions_N_per_m": 1.1, "outer_atoms_move_out_from_slab_middle_A": [{"Ba": 0.0}, {"Ba": 0.02}]}, "structure": {"cell": {"a": 4.233, "c": 16.953}, "sites": [["Ba", "1a", 0, 0, 0], ["Ba", "2g", 0, 0, 0.2503], ["La", "1b", 0, 0, 0.5], ["B", "2h", 0.5, 0.5, 0.0518], ["B", "2h", 0.5, 0.5, 0.1999], ["B", "2h", 0.5, 0.5, 0.3031], ["B", "2h", 0.5, 0.5, 0.4508], ["B", "8t", 0.2047, 0.5, 0.1259], ["B", "8t", 0.2031, 0.5, 0.3777]], "relaxed_in": "r²SCAN", "starting_structure": "a guess, made by putting other elements into another crystal's structure, and relaxing or resizing it with learned potentials", "slab": {"atoms": 56, "thickness_A": 17.0, "surface_cell": {"a": 5.99, "b": 5.99, "gamma": 90.0}}}, "ground_state": {"method": "r²SCAN", "program": "dft", "energy_above_hull_meV_per_atom": 0, "magnetic_order": "none"}, "notes_on_the_results": {"notes": ["Another cut of this face gives 2.31 J/m², as the mean of its two sides.", "Another cut of this face gives 2.52 J/m²."]}, "run_times": {"this_property": ["The learned potential PET-OMat, first guess at the structure, which DFT may not use (28 atoms): 14 s on 4 vCPUs (AMD EPYC).", "The learned potential PET-OMat, screening and relaxations of candidate slabs, 4 runs: from 1.8 min (at most 112 atoms, 1 face) to 5.2 min (at most 112 atoms, 10 faces) on 16 vCPUs (AMD EPYC), summing to 13 min.", "r²SCAN relaxation in a fixed cell, 5 runs (cell with vacuum): from 13 s (28 atoms, 81 k-points, 8 steps) to 2.2 min (140 atoms, 14 k-points, 9 steps) on 16 vCPUs, summing to 4.1 min.", "r²SCAN single point, 9 runs: from 9 s (28 atoms, 169 k-points, cell with vacuum) to 81 s (140 atoms, 30 k-points, cell with vacuum) on 16 vCPUs, summing to 6.4 min.", "Together these used 6.4 vCPU-hours.", "These runs were for 5 cuts of its faces together."]}}